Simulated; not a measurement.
{"formula": "Ca2MnTaO6", "space_group": "P2_1/c", "property": "electric field gradients and quadrupole couplings", "method": {"name": "r²SCAN+U (U = 1.7 eV on Mn)", "program": "dft", "known_error": "In our tests on 74 crystals, none a known magnet or with a U, 83 quadrupole couplings lay typically 10% from the measured ones, but small ones can be far off, and in four salts with nearly degenerate d orbitals Fe's Mössbauer splittings were mostly 1.6 to 3 times too large."}, "notes": ["The gradients are for atoms at rest. Vzz is the tensor's principal value of largest size. A coupling is the size of eQVzz/h, for the isotope's tabulated quadrupole moment Q (Stone, IAEA, INDC(NDS)-0833, 2021). A site's number counts its element's sites in the structure's order.", "Spin–orbit coupling is left out, which can move the gradients at and beside Ta. In our tests it moved some heavy elements' by next to nothing, and Bi's in Bi₂Se₃ by over half.", "The gradients are those of the magnetic state, whose order, uneven filling of the orbitals or slight distortion can give a site a gradient or an asymmetry that the structure's symmetry forbids. Where it makes a site's atoms differ, the largest is given. An NQR line leaves out the hyperfine field of that order, which would split it.", "The remaining notes are on the crystal's structure and ground state.", "In our tests on oxides, the gap in r²SCAN with a U missed measured ones by 0.5 eV on average, and was about as often too wide as too narrow.", "r²SCAN+U can choose the wrong magnetic order, or give one to a crystal that really has none."], "caution": "Some of these results are doubtful; see the notes after them.", "values": {"sites": {"Ca": {"Vzz_1e21_V_per_m2": -2.28, "asymmetry": 0.64, "isotope": "43Ca", "quadrupole_coupling_size_MHz": 2.25, "highest_NQR_line_MHz": 0.462}, "Mn": {"Vzz_1e21_V_per_m2": 6.22, "asymmetry": 0.06, "Vzz_axis": "towards a neighbouring O", "isotope": "55Mn", "quadrupole_coupling_size_MHz": 49.6, "highest_NQR_line_MHz": 14.9}, "Ta": {"Vzz_1e21_V_per_m2": 14.8, "asymmetry": 0.29, "isotope": "181Ta", "quadrupole_coupling_size_MHz": 1137, "highest_NQR_line_MHz": 241}, "O1": {"Vzz_1e21_V_per_m2": -2.43, "asymmetry": 0.96, "isotope": "17O", "quadrupole_coupling_size_MHz": 1.51, "highest_NQR_line_MHz": 0.401}, "O2": {"Vzz_1e21_V_per_m2": 2.59, "asymmetry": 0.59, "isotope": "17O", "quadrupole_coupling_size_MHz": 1.6, "highest_NQR_line_MHz": 0.453}, "O3": {"Vzz_1e21_V_per_m2": 5.61, "asymmetry": 0.08, "isotope": "17O", "quadrupole_coupling_size_MHz": 3.47, "highest_NQR_line_MHz": 1.04}}}, "structure": {"cell": {"a": 5.49, "b": 5.643, "c": 9.353, "beta": 126.36}, "sites": [["Ca", "4e", 0.2404, 0.0505, 0.7498], ["Mn", "2a", 0, 0, 0], ["Ta", "2d", 0.5, 0, 0.5], ["O", "4e", 0.163, 0.1955, 0.4546], ["O", "4e", 0.2596, 0.7109, 0.4538], ["O", "4e", 0.3302, 0.0273, 0.2432]], "relaxed_in": "r²SCAN+U (U = 1.7 eV on Mn)", "starting_structure": "a guess, made by putting other elements into a known structure and scaling its cell"}, "ground_state": {"method": "r²SCAN+U", "program": "dft", "energy_above_hull_meV_per_atom": 6, "magnetic_order": "antiferromagnetic"}, "notes_on_the_results": {"notes": ["Among the atoms of Mn, Vzz lies along 2 different directions.", "By Löwdin's projections, Mn's d orbitals hold 5.00 electrons, and dxy + dx²−y² − (dxz + dyz)/2 − dz² is +0.45, with z along the axis of Vzz. These counts move charge from anions to cations, so they compare only between sites with like neighbours, and to about 0.03 electron. A positive imbalance makes Vzz more positive, but uneven p orbitals, which aren't counted, often outweigh it.", "Where the asymmetry is near 1, Vzz's sign and axis say little.", "The remaining notes are on the crystal's structure and ground state.", "The crystal lies 6 meV per atom above another structure of this formula, one built by analogy with a form of Ca₂CrTaO₆, in space group P-1.", "The electrons with a U may settle in several states, and this is the lowest that a search found in this cell."]}, "run_times": {"this_property": ["r²SCAN+U single point with electric field gradients (40 atoms, 96 k-points, spin-polarised): 1.9 min on 16 vCPUs (Intel Xeon).", "r²SCAN+U single point (40 atoms, 96 k-points, spin-polarised): 79 s on 16 vCPUs (AMD EPYC).", "Together these used 51 vCPU-minutes."]}}